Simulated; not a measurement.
{"formula": "Ca2Ir3InGa4", "space_group": "P-4m2", "property": "optical response and colour of a metal", "method": {"name": "r²SCAN", "program": "dft", "known_error": "In our tests on 21 metals, its reflectance near 633 nm missed the measured one by 4 percentage points in the median, but by 19 to 28 in copper, TiN and AuAl₂, and in an earlier test by 38 in VN."}, "notes": ["The spectrum is that of independent particles, without local fields or spin–orbit coupling. The free electrons' damping isn't calculated, but taken as 0.1 eV. The transitions between bands are smeared by 0.1 eV, and their lifetimes, which would smooth peaks and dips, are left out.", "A reflectance is a flat surface's at normal incidence, and the colour is that of its mirror reflection in daylight. They and ε are means over polarisations. The film is free-standing and has that mean ε, and the sunlight is AM1.5G. The sphere is far smaller than the wavelength, and a value for a range is a mean over photon energy.", "The lowest plasmon is taken as the first energy at which ε₁ rises through zero with an ε₂ under 2, or under 5 if that zero is sharp. The strongest peak of energy loss can lie far higher. Over 8 eV ε₁ often grazes zero, so the plasmon can be many eV wide, and another zero could have counted. Its energy hasn't been tested against measurement."], "values": {"unscreened_plasma_energy_of_free_electrons_eV": 4.22, "least_unscreened_plasma_energy_over_polarisations_eV": 2.82, "polarisation_of_plasmon_and_onset": "across c", "lowest_plasmon_eV": 14.24, "interband_onset_eV": null, "reflectance_percent": {"450 nm": 54, "550 nm": 58, "633 nm": 62, "650 nm": 64}, "permittivity_at_633_nm": {"ε1": -8.1, "ε2": 16}, "interband_ε2": {"0.5 eV": 71, "0.75 eV": 56, "1 eV": 46, "1.25 eV": 33, "1.5 eV": 27, "2 eV": 16, "3 eV": 10, "5 eV": 5.3}, "plasmonic_quality_−ε1/ε2_at_633_nm": 0.5, "colour_CIELAB": {"L*": 81, "a*": 2, "b*": 4, "C*": 4}, "sunlight_absorbed_by_an_opaque_piece_percent": 35, "daylight_through_a_10_nm_film_percent": 28, "width_of_hyperbolic_range_eV": 0.0, "absorption_of_a_small_sphere_in_water_um2_per_um3": {"400 to 700 nm": 20, "700 to 1350 nm": 4.5}, "mean_interband_ε2_from_800_to_2500_nm": 45}, "structure": {"cell": {"a": 4.131, "c": 11.108}, "sites": [["Ca", "2g", 0, 0.5, 0.2653], ["Ir", "1a", 0, 0, 0], ["Ir", "2g", 0, 0.5, 0.6287], ["In", "1b", 0.5, 0.5, 0], ["Ga", "1c", 0.5, 0.5, 0.5], ["Ga", "1d", 0, 0, 0.5], ["Ga", "2g", 0, 0.5, 0.8498]], "relaxed_in": "r²SCAN", "starting_structure": "a calculated one from the Alexandria database"}, "ground_state": {"method": "r²SCAN", "program": "dft", "energy_above_hull_meV_per_atom": 74, "magnetic_order": "none"}, "notes_on_the_results": {"notes": ["The free electrons' plasma energy is 4.22 eV (4.8 across c and 2.8 along c). The plasmon is given for light polarised across c, where the crystal conducts best. That polarisation's ε₁ first rises through zero at 4.65 eV, but with an ε₂ of 5.6 that is too damped to count as a plasmon. The lowest zero that is sharp, or has little loss, is the plasmon at 14.24 eV.", "Up to 8 eV, the mean ε₂ of the transitions between bands has a local peak of 6.5 at 6.9 eV. For light polarised across c, the ε₂ of the transitions between bands is already over 1 at 0.3 eV, the lowest energy that is looked at, so no onset is given. A clear window, in which it stays under 1 just above the plasmon, is looked for only where the plasmon lies under 5 eV.", "At 633 nm, depending on the polarisation, it reflects 64% across c and 59% along c, a contrast of 5 points.", "The absorption of a small sphere of it in water has no strong, clear peak between 0.5 and 5 eV, but rises to 73 μm² per μm³ by 5 eV. The sphere's plasmon needs ε₁ near −3.5 and a small ε₂.", "From 4.86 eV to 6.13 eV, ε₁ is negative for one polarisation and positive for another, and that is the widest of several such stretches. But to count as hyperbolic it has to be larger in size than ε₂ in both, and no such range is 0.05 eV wide. Within that stretch it comes nearest at 5.16 eV, where ε is 0.98 + 5.3i across c and −1.7 + 5.0i along c."]}, "run_times": {"this_property": ["r²SCAN single point with independent-particle optics (10 atoms, 324 k-points, 162-point k-mesh for the optics, 153 bands, k·p interpolation between the k-points): 69 s on 4 vCPUs (AMD EPYC)."]}}